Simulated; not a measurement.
{"series": "on several surfaces: Ir(acac)₃ binds at X–H and loses acac as Hacac", "what_changes": "the surface", "about": "These values are gathered from the members' own records, and the series may have further members that aren't given here. A pair of members is compared in the methods that have both. The methods disagree on it if two put it in opposite orders, each by more than any stated margin, and it's otherwise too close to tell if one is within that margin. Signs are counted likewise. A percentage is null where the mean size is within the margin. Agreement between methods doesn't show that they're right.", "quantities": [{"quantity": "the barrier from the lowest earlier minimum on the surface to the saddle, in eV", "methods_and_checks": [{"for": ["Si(100)-(2×1), with one H on each dimer atom"], "about": "Plane-wave PAW DFT on slabs in the DFT code, with no zero-point terms. A learned potential proposed the structures, r²SCAN+rVV10 converged them, and any other method is a single point on those. This sort of step hasn't been checked against measurements. Where 17 of our saddles' energies from the gas were set against experiments, mostly for small molecules on silicon and metals, r²SCAN+rVV10 was off by 0.38 eV on average (70% of their mean size), and too low in 16. On the same structures the error was 0.30 eV (55%) in rev-vdW-DF2, 0.28 eV (51%) in RPBE. RPBE has no dispersion term, so can put a state that dispersion binds, as it does a large adsorbed molecule, far too high. The methods' agreement is therefore also counted without it. A value “on a cluster” is a hybrid's on the slab, corrected to the named method on a cluster that is cut from it, and so isn't independent of that hybrid's."}, {"for": ["hydroxylated monoclinic HfO₂(-111), with 2.3 terminal OH and 2.3 bridging OH per nm²", "hydroxylated α-Al₂O₃(0001), with 15.3 bridging OH per nm²"], "about": "Plane-wave PAW DFT on slabs in the DFT code, with no zero-point terms. A learned potential proposed the structures, r²SCAN+rVV10 converged them, and any other method is a single point on those. This sort of step missed our check against measurements. Against 4 measured apparent activation energies, of silanes with silica's OH and of water with Al–CH₃, with zero-point terms added, r²SCAN+rVV10 was off by 0.27 eV on average (31% of their mean size), and too low in 2. On the same structures the error was 0.26 eV (30%) in HSE06-D3(BJ), 0.28 eV (33%) in rev-vdW-DF2, 0.48 eV (56%) in RPBE. Of 5 differences over 0.3 eV between those cases, r²SCAN+rVV10 had the right sign in 3, and was off by 0.45 eV (55%) on average. One reference was measured in supercritical CO₂, and one is our slope through two measured rates. No barrier of a metal precursor, or on a nitride, was checked. As a rough test of energies, one molecule's ligand exchanges in r²SCAN+rVV10 released this share of a whole cycle's measured heat, which includes the film's condensation: 72% for Al₂O₃. RPBE has no dispersion term, so can put a state that dispersion binds, as it does a large adsorbed molecule, far too high. The methods' agreement is therefore also counted without it."}, {"for": ["β-Si₃N₄(0001) with 6.0 NH₂ and 6.0 NH per nm²"], "about": "Plane-wave PAW DFT on slabs in the DFT code, with no zero-point terms. A learned potential proposed the structures, r²SCAN+rVV10 converged them, and any other method is a single point on those. This sort of step missed our check against measurements. Against 4 measured apparent activation energies, of silanes with silica's OH and of water with Al–CH₃, with zero-point terms added, r²SCAN+rVV10 was off by 0.27 eV on average (31% of their mean size), and too low in 2. On the same structures the error was 0.26 eV (30%) in HSE06-D3(BJ), 0.28 eV (33%) in rev-vdW-DF2, 0.48 eV (56%) in RPBE. Of 5 differences over 0.3 eV between those cases, r²SCAN+rVV10 had the right sign in 3, and was off by 0.45 eV (55%) on average. One reference was measured in supercritical CO₂, and one is our slope through two measured rates. No barrier of a metal precursor, or on a nitride, was checked. As a rough test of energies, one molecule's ligand exchanges in r²SCAN+rVV10 released this share of a whole cycle's measured heat, which includes the film's condensation: 72% for Al₂O₃. RPBE has no dispersion term, so can put a state that dispersion binds, as it does a large adsorbed molecule, far too high. The methods' agreement is therefore also counted without it. A value “on a cluster” is a hybrid's on the slab, corrected to the named method on a cluster that is cut from it, and so isn't independent of that hybrid's."}], "members": [{"member": "Si(100)-(2×1), with one H on each dimer atom", "note": "Its own record lists a doubt.", "r²SCAN+rVV10": 1.87, "HSE06-D3(BJ)": 1.92, "rev-vdW-DF2": 1.84, "RPBE": 2.53, "ωB97M-V on a cluster": 1.83}, {"member": "hydroxylated monoclinic HfO₂(-111), with 2.3 terminal OH and 2.3 bridging OH per nm²", "note": "Its own record lists a doubt. Its largest rise ends at a product far above its lowest.", "r²SCAN+rVV10": 1.68, "HSE06-D3(BJ)": 1.71, "rev-vdW-DF2": 1.67, "RPBE": 1.83, "ωB97M-V": 1.61}, {"member": "hydroxylated α-Al₂O₃(0001), with 15.3 bridging OH per nm²", "note": "Its own record lists a doubt. Its path starts with a bond already parted, so its barrier may be only a later part's. Its largest rise ends at a product far above its lowest.", "r²SCAN+rVV10": 1.55, "HSE06-D3(BJ)": 1.66, "rev-vdW-DF2": 1.47, "RPBE": 1.6, "ωB97M-V": 1.64}, {"member": "β-Si₃N₄(0001) with 6.0 NH₂ and 6.0 NH per nm²", "note": "Its own record lists a doubt.", "r²SCAN+rVV10": 1.84, "HSE06-D3(BJ)": 1.89, "rev-vdW-DF2": 1.86, "RPBE": 2.72, "ωB97M-V on a cluster": 1.81}], "agreement": {"margin": 0.03, "all methods but RPBE and ωB97M-V on a cluster": {"on_each_member's_sign": {"agree": 4, "disagree": 0}, "on_each_pair's_order": {"agree": 4, "disagree": 0, "too_close_to_tell": 2}}, "all methods": {"on_each_member's_sign": {"agree": 4, "disagree": 0}, "on_each_pair's_order": {"agree": 4, "disagree": 0, "too_close_to_tell": 2}}, "HSE06-D3(BJ) against r²SCAN+rVV10": {"on_each_member's_sign": {"agree": 4, "disagree": 0}, "on_each_pair's_order": {"agree": 5, "disagree": 0, "too_close_to_tell": 1}, "mean_difference": 0.06, "mean_absolute_difference_as_percent_of_the_mean_size": 3.5, "mean_absolute_difference_in_changes_between_members_as_percent_of_their_mean_size": 21.4}, "rev-vdW-DF2 against r²SCAN+rVV10": {"on_each_member's_sign": {"agree": 4, "disagree": 0}, "on_each_pair's_order": {"agree": 5, "disagree": 0, "too_close_to_tell": 1}, "mean_difference": -0.025, "mean_absolute_difference_as_percent_of_the_mean_size": 2.0, "mean_absolute_difference_in_changes_between_members_as_percent_of_their_mean_size": 28.6}, "ωB97M-V against r²SCAN+rVV10": {"on_each_member's_sign": {"agree": 2, "disagree": 0}, "on_each_pair's_order": {"agree": 0, "disagree": 0, "too_close_to_tell": 1}, "mean_difference": 0.01, "mean_absolute_difference_as_percent_of_the_mean_size": 5.0, "mean_absolute_difference_in_changes_between_members_as_percent_of_their_mean_size": 123.1}, "RPBE against r²SCAN+rVV10": {"on_each_member's_sign": {"agree": 4, "disagree": 0}, "on_each_pair's_order": {"agree": 5, "disagree": 0, "too_close_to_tell": 1}, "mean_difference": 0.435, "mean_absolute_difference_as_percent_of_the_mean_size": 25.1, "mean_absolute_difference_in_changes_between_members_as_percent_of_their_mean_size": 267.9}, "ωB97M-V on a cluster against r²SCAN+rVV10": {"on_each_member's_sign": {"agree": 2, "disagree": 0}, "on_each_pair's_order": {"agree": 0, "disagree": 0, "too_close_to_tell": 1}, "mean_difference": -0.035, "mean_absolute_difference_as_percent_of_the_mean_size": 1.9, "mean_absolute_difference_in_changes_between_members_as_percent_of_their_mean_size": 33.3}}}, {"quantity": "the largest rise on the whole way from the reactants to the products, any desorption included, in eV", "methods_and_checks": [{"for": ["Si(100)-(2×1), with one H on each dimer atom"], "about": "Plane-wave PAW DFT on slabs in the DFT code, with no zero-point terms. A learned potential proposed the structures, r²SCAN+rVV10 converged them, and any other method is a single point on those. This sort of step hasn't been checked against measurements. Where 17 of our saddles' energies from the gas were set against experiments, mostly for small molecules on silicon and metals, r²SCAN+rVV10 was off by 0.38 eV on average (70% of their mean size), and too low in 16. On the same structures the error was 0.30 eV (55%) in rev-vdW-DF2, 0.28 eV (51%) in RPBE. RPBE has no dispersion term, so can put a state that dispersion binds, as it does a large adsorbed molecule, far too high. The methods' agreement is therefore also counted without it. A value “on a cluster” is a hybrid's on the slab, corrected to the named method on a cluster that is cut from it, and so isn't independent of that hybrid's."}, {"for": ["hydroxylated monoclinic HfO₂(-111), with 2.3 terminal OH and 2.3 bridging OH per nm²", "hydroxylated α-Al₂O₃(0001), with 15.3 bridging OH per nm²"], "about": "Plane-wave PAW DFT on slabs in the DFT code, with no zero-point terms. A learned potential proposed the structures, r²SCAN+rVV10 converged them, and any other method is a single point on those. This sort of step missed our check against measurements. Against 4 measured apparent activation energies, of silanes with silica's OH and of water with Al–CH₃, with zero-point terms added, r²SCAN+rVV10 was off by 0.27 eV on average (31% of their mean size), and too low in 2. On the same structures the error was 0.26 eV (30%) in HSE06-D3(BJ), 0.28 eV (33%) in rev-vdW-DF2, 0.48 eV (56%) in RPBE. Of 5 differences over 0.3 eV between those cases, r²SCAN+rVV10 had the right sign in 3, and was off by 0.45 eV (55%) on average. One reference was measured in supercritical CO₂, and one is our slope through two measured rates. No barrier of a metal precursor, or on a nitride, was checked. As a rough test of energies, one molecule's ligand exchanges in r²SCAN+rVV10 released this share of a whole cycle's measured heat, which includes the film's condensation: 72% for Al₂O₃. RPBE has no dispersion term, so can put a state that dispersion binds, as it does a large adsorbed molecule, far too high. The methods' agreement is therefore also counted without it."}, {"for": ["β-Si₃N₄(0001) with 6.0 NH₂ and 6.0 NH per nm²"], "about": "Plane-wave PAW DFT on slabs in the DFT code, with no zero-point terms. A learned potential proposed the structures, r²SCAN+rVV10 converged them, and any other method is a single point on those. This sort of step missed our check against measurements. Against 4 measured apparent activation energies, of silanes with silica's OH and of water with Al–CH₃, with zero-point terms added, r²SCAN+rVV10 was off by 0.27 eV on average (31% of their mean size), and too low in 2. On the same structures the error was 0.26 eV (30%) in HSE06-D3(BJ), 0.28 eV (33%) in rev-vdW-DF2, 0.48 eV (56%) in RPBE. Of 5 differences over 0.3 eV between those cases, r²SCAN+rVV10 had the right sign in 3, and was off by 0.45 eV (55%) on average. One reference was measured in supercritical CO₂, and one is our slope through two measured rates. No barrier of a metal precursor, or on a nitride, was checked. As a rough test of energies, one molecule's ligand exchanges in r²SCAN+rVV10 released this share of a whole cycle's measured heat, which includes the film's condensation: 72% for Al₂O₃. RPBE has no dispersion term, so can put a state that dispersion binds, as it does a large adsorbed molecule, far too high. The methods' agreement is therefore also counted without it. A value “on a cluster” is a hybrid's on the slab, corrected to the named method on a cluster that is cut from it, and so isn't independent of that hybrid's."}], "members": [{"member": "Si(100)-(2×1), with one H on each dimer atom", "note": "Its own record lists a doubt.", "r²SCAN+rVV10": 1.87, "HSE06-D3(BJ)": 1.92, "rev-vdW-DF2": 1.84, "RPBE": 3.04, "ωB97M-V on a cluster": 1.83}, {"member": "hydroxylated monoclinic HfO₂(-111), with 2.3 terminal OH and 2.3 bridging OH per nm²", "note": "Its own record lists a doubt. Its largest rise ends at a product far above its lowest.", "r²SCAN+rVV10": 3.06, "HSE06-D3(BJ)": 3.08, "rev-vdW-DF2": 2.57, "RPBE": 2.63, "ωB97M-V": 3.34}, {"member": "hydroxylated α-Al₂O₃(0001), with 15.3 bridging OH per nm²", "note": "Its own record lists a doubt. Its path starts with a bond already parted, so its barrier may be only a later part's. Its largest rise ends at a product far above its lowest.", "r²SCAN+rVV10": 3.16, "HSE06-D3(BJ)": 3.13, "rev-vdW-DF2": 2.83, "RPBE": 3.48, "ωB97M-V": 3.34}, {"member": "β-Si₃N₄(0001) with 6.0 NH₂ and 6.0 NH per nm²", "note": "Its own record lists a doubt.", "r²SCAN+rVV10": 1.96, "HSE06-D3(BJ)": 1.9, "rev-vdW-DF2": 1.86, "RPBE": 3.03, "ωB97M-V on a cluster": 2.0}], "agreement": {"margin": 0.03, "all methods but RPBE and ωB97M-V on a cluster": {"on_each_member's_sign": {"agree": 4, "disagree": 0}, "on_each_pair's_order": {"agree": 4, "disagree": 0, "too_close_to_tell": 2}}, "all methods": {"on_each_member's_sign": {"agree": 4, "disagree": 0}, "on_each_pair's_order": {"agree": 2, "disagree": 2, "too_close_to_tell": 2}}, "HSE06-D3(BJ) against r²SCAN+rVV10": {"on_each_member's_sign": {"agree": 4, "disagree": 0}, "on_each_pair's_order": {"agree": 5, "disagree": 0, "too_close_to_tell": 1}, "mean_difference": -0.005, "mean_absolute_difference_as_percent_of_the_mean_size": 1.6, "mean_absolute_difference_in_changes_between_members_as_percent_of_their_mean_size": 7.6}, "rev-vdW-DF2 against r²SCAN+rVV10": {"on_each_member's_sign": {"agree": 4, "disagree": 0}, "on_each_pair's_order": {"agree": 5, "disagree": 0, "too_close_to_tell": 1}, "mean_difference": -0.238, "mean_absolute_difference_as_percent_of_the_mean_size": 9.5, "mean_absolute_difference_in_changes_between_members_as_percent_of_their_mean_size": 32.4}, "ωB97M-V against r²SCAN+rVV10": {"on_each_member's_sign": {"agree": 2, "disagree": 0}, "on_each_pair's_order": {"agree": 0, "disagree": 0, "too_close_to_tell": 1}, "mean_difference": 0.23, "mean_absolute_difference_as_percent_of_the_mean_size": 7.4, "mean_absolute_difference_in_changes_between_members_as_percent_of_their_mean_size": 100.0}, "RPBE against r²SCAN+rVV10": {"on_each_member's_sign": {"agree": 4, "disagree": 0}, "on_each_pair's_order": {"agree": 3, "disagree": 2, "too_close_to_tell": 1}, "mean_difference": 0.532, "mean_absolute_difference_as_percent_of_the_mean_size": 29.8, "mean_absolute_difference_in_changes_between_members_as_percent_of_their_mean_size": 111.7}, "ωB97M-V on a cluster against r²SCAN+rVV10": {"on_each_member's_sign": {"agree": 2, "disagree": 0}, "on_each_pair's_order": {"agree": 1, "disagree": 0}, "mean_difference": 0.0, "mean_absolute_difference_as_percent_of_the_mean_size": 2.1, "mean_absolute_difference_in_changes_between_members_as_percent_of_their_mean_size": 88.9}}}, {"quantity": "the saddle's energy from the gas, in eV", "methods_and_checks": [{"for": ["Si(100)-(2×1), with one H on each dimer atom"], "about": "Plane-wave PAW DFT on slabs in the DFT code, with no zero-point terms. A learned potential proposed the structures, r²SCAN+rVV10 converged them, and any other method is a single point on those. This sort of step hasn't been checked against measurements. Where 17 of our saddles' energies from the gas were set against experiments, mostly for small molecules on silicon and metals, r²SCAN+rVV10 was off by 0.38 eV on average (70% of their mean size), and too low in 16. On the same structures the error was 0.30 eV (55%) in rev-vdW-DF2, 0.28 eV (51%) in RPBE. RPBE has no dispersion term, so can put a state that dispersion binds, as it does a large adsorbed molecule, far too high. The methods' agreement is therefore also counted without it. A value “on a cluster” is a hybrid's on the slab, corrected to the named method on a cluster that is cut from it, and so isn't independent of that hybrid's."}, {"for": ["hydroxylated monoclinic HfO₂(-111), with 2.3 terminal OH and 2.3 bridging OH per nm²", "hydroxylated α-Al₂O₃(0001), with 15.3 bridging OH per nm²"], "about": "Plane-wave PAW DFT on slabs in the DFT code, with no zero-point terms. A learned potential proposed the structures, r²SCAN+rVV10 converged them, and any other method is a single point on those. This sort of step missed our check against measurements. Against 4 measured apparent activation energies, of silanes with silica's OH and of water with Al–CH₃, with zero-point terms added, r²SCAN+rVV10 was off by 0.27 eV on average (31% of their mean size), and too low in 2. On the same structures the error was 0.26 eV (30%) in HSE06-D3(BJ), 0.28 eV (33%) in rev-vdW-DF2, 0.48 eV (56%) in RPBE. Of 5 differences over 0.3 eV between those cases, r²SCAN+rVV10 had the right sign in 3, and was off by 0.45 eV (55%) on average. One reference was measured in supercritical CO₂, and one is our slope through two measured rates. No barrier of a metal precursor, or on a nitride, was checked. As a rough test of energies, one molecule's ligand exchanges in r²SCAN+rVV10 released this share of a whole cycle's measured heat, which includes the film's condensation: 72% for Al₂O₃. RPBE has no dispersion term, so can put a state that dispersion binds, as it does a large adsorbed molecule, far too high. The methods' agreement is therefore also counted without it."}, {"for": ["β-Si₃N₄(0001) with 6.0 NH₂ and 6.0 NH per nm²"], "about": "Plane-wave PAW DFT on slabs in the DFT code, with no zero-point terms. A learned potential proposed the structures, r²SCAN+rVV10 converged them, and any other method is a single point on those. This sort of step missed our check against measurements. Against 4 measured apparent activation energies, of silanes with silica's OH and of water with Al–CH₃, with zero-point terms added, r²SCAN+rVV10 was off by 0.27 eV on average (31% of their mean size), and too low in 2. On the same structures the error was 0.26 eV (30%) in HSE06-D3(BJ), 0.28 eV (33%) in rev-vdW-DF2, 0.48 eV (56%) in RPBE. Of 5 differences over 0.3 eV between those cases, r²SCAN+rVV10 had the right sign in 3, and was off by 0.45 eV (55%) on average. One reference was measured in supercritical CO₂, and one is our slope through two measured rates. No barrier of a metal precursor, or on a nitride, was checked. As a rough test of energies, one molecule's ligand exchanges in r²SCAN+rVV10 released this share of a whole cycle's measured heat, which includes the film's condensation: 72% for Al₂O₃. RPBE has no dispersion term, so can put a state that dispersion binds, as it does a large adsorbed molecule, far too high. The methods' agreement is therefore also counted without it. A value “on a cluster” is a hybrid's on the slab, corrected to the named method on a cluster that is cut from it, and so isn't independent of that hybrid's."}], "members": [{"member": "Si(100)-(2×1), with one H on each dimer atom", "note": "Its own record lists a doubt.", "r²SCAN+rVV10": 1.23, "HSE06-D3(BJ)": 1.07, "rev-vdW-DF2": 1.2, "RPBE": 3.04, "ωB97M-V on a cluster": 1.02}, {"member": "hydroxylated monoclinic HfO₂(-111), with 2.3 terminal OH and 2.3 bridging OH per nm²", "note": "Its own record lists a doubt. Its largest rise ends at a product far above its lowest.", "r²SCAN+rVV10": 0.37, "HSE06-D3(BJ)": 0.16, "rev-vdW-DF2": 0.69, "RPBE": 2.63, "ωB97M-V": 0.17}, {"member": "hydroxylated α-Al₂O₃(0001), with 15.3 bridging OH per nm²", "note": "Its own record lists a doubt. Its path starts with a bond already parted, so its barrier may be only a later part's. Its largest rise ends at a product far above its lowest.", "r²SCAN+rVV10": 0.34, "HSE06-D3(BJ)": 0.22, "rev-vdW-DF2": 0.5, "RPBE": 3.48, "ωB97M-V": 0.12}, {"member": "β-Si₃N₄(0001) with 6.0 NH₂ and 6.0 NH per nm²", "note": "Its own record lists a doubt.", "r²SCAN+rVV10": 0.89, "HSE06-D3(BJ)": 0.85, "rev-vdW-DF2": 1.05, "RPBE": 3.03, "ωB97M-V on a cluster": 0.79}], "agreement": {"margin": 0.03, "all methods but RPBE and ωB97M-V on a cluster": {"on_each_member's_sign": {"agree": 4, "disagree": 0}, "on_each_pair's_order": {"agree": 5, "disagree": 1}}, "all methods": {"on_each_member's_sign": {"agree": 4, "disagree": 0}, "on_each_pair's_order": {"agree": 2, "disagree": 3, "too_close_to_tell": 1}}, "HSE06-D3(BJ) against r²SCAN+rVV10": {"on_each_member's_sign": {"agree": 4, "disagree": 0}, "on_each_pair's_order": {"agree": 5, "disagree": 0, "too_close_to_tell": 1}, "mean_difference": -0.133, "mean_absolute_difference_as_percent_of_the_mean_size": 18.7, "mean_absolute_difference_in_changes_between_members_as_percent_of_their_mean_size": 17.2}, "rev-vdW-DF2 against r²SCAN+rVV10": {"on_each_member's_sign": {"agree": 4, "disagree": 0}, "on_each_pair's_order": {"agree": 5, "disagree": 0, "too_close_to_tell": 1}, "mean_difference": 0.152, "mean_absolute_difference_as_percent_of_the_mean_size": 23.7, "mean_absolute_difference_in_changes_between_members_as_percent_of_their_mean_size": 32.9}, "ωB97M-V against r²SCAN+rVV10": {"on_each_member's_sign": {"agree": 2, "disagree": 0}, "on_each_pair's_order": {"agree": 0, "disagree": 0, "too_close_to_tell": 1}, "mean_difference": -0.21, "mean_absolute_difference_as_percent_of_the_mean_size": 59.2, "mean_absolute_difference_in_changes_between_members_as_percent_of_their_mean_size": null}, "RPBE against r²SCAN+rVV10": {"on_each_member's_sign": {"agree": 4, "disagree": 0}, "on_each_pair's_order": {"agree": 2, "disagree": 2, "too_close_to_tell": 2}, "mean_difference": 2.34, "mean_absolute_difference_as_percent_of_the_mean_size": 330.4, "mean_absolute_difference_in_changes_between_members_as_percent_of_their_mean_size": 128.8}, "ωB97M-V on a cluster against r²SCAN+rVV10": {"on_each_member's_sign": {"agree": 2, "disagree": 0}, "on_each_pair's_order": {"agree": 1, "disagree": 0}, "mean_difference": -0.155, "mean_absolute_difference_as_percent_of_the_mean_size": 14.6, "mean_absolute_difference_in_changes_between_members_as_percent_of_their_mean_size": 32.4}}}, {"quantity": "the adsorption energy, in eV", "methods_and_checks": [{"for": ["Si(100)-(2×1), with one H on each dimer atom"], "about": "Plane-wave PAW DFT on slabs in the DFT code, with no zero-point terms. A learned potential proposed the structures, r²SCAN+rVV10 converged them, and any other method is a single point on those. This sort of step hasn't been checked against measurements. Where 17 of our saddles' energies from the gas were set against experiments, mostly for small molecules on silicon and metals, r²SCAN+rVV10 was off by 0.38 eV on average (70% of their mean size), and too low in 16. On the same structures the error was 0.30 eV (55%) in rev-vdW-DF2, 0.28 eV (51%) in RPBE. RPBE has no dispersion term, so can put a state that dispersion binds, as it does a large adsorbed molecule, far too high. The methods' agreement is therefore also counted without it. A value “on a cluster” is a hybrid's on the slab, corrected to the named method on a cluster that is cut from it, and so isn't independent of that hybrid's."}, {"for": ["hydroxylated monoclinic HfO₂(-111), with 2.3 terminal OH and 2.3 bridging OH per nm²", "hydroxylated α-Al₂O₃(0001), with 15.3 bridging OH per nm²"], "about": "Plane-wave PAW DFT on slabs in the DFT code, with no zero-point terms. A learned potential proposed the structures, r²SCAN+rVV10 converged them, and any other method is a single point on those. This sort of step missed our check against measurements. Against 4 measured apparent activation energies, of silanes with silica's OH and of water with Al–CH₃, with zero-point terms added, r²SCAN+rVV10 was off by 0.27 eV on average (31% of their mean size), and too low in 2. On the same structures the error was 0.26 eV (30%) in HSE06-D3(BJ), 0.28 eV (33%) in rev-vdW-DF2, 0.48 eV (56%) in RPBE. Of 5 differences over 0.3 eV between those cases, r²SCAN+rVV10 had the right sign in 3, and was off by 0.45 eV (55%) on average. One reference was measured in supercritical CO₂, and one is our slope through two measured rates. No barrier of a metal precursor, or on a nitride, was checked. As a rough test of energies, one molecule's ligand exchanges in r²SCAN+rVV10 released this share of a whole cycle's measured heat, which includes the film's condensation: 72% for Al₂O₃. RPBE has no dispersion term, so can put a state that dispersion binds, as it does a large adsorbed molecule, far too high. The methods' agreement is therefore also counted without it."}, {"for": ["β-Si₃N₄(0001) with 6.0 NH₂ and 6.0 NH per nm²"], "about": "Plane-wave PAW DFT on slabs in the DFT code, with no zero-point terms. A learned potential proposed the structures, r²SCAN+rVV10 converged them, and any other method is a single point on those. This sort of step missed our check against measurements. Against 4 measured apparent activation energies, of silanes with silica's OH and of water with Al–CH₃, with zero-point terms added, r²SCAN+rVV10 was off by 0.27 eV on average (31% of their mean size), and too low in 2. On the same structures the error was 0.26 eV (30%) in HSE06-D3(BJ), 0.28 eV (33%) in rev-vdW-DF2, 0.48 eV (56%) in RPBE. Of 5 differences over 0.3 eV between those cases, r²SCAN+rVV10 had the right sign in 3, and was off by 0.45 eV (55%) on average. One reference was measured in supercritical CO₂, and one is our slope through two measured rates. No barrier of a metal precursor, or on a nitride, was checked. As a rough test of energies, one molecule's ligand exchanges in r²SCAN+rVV10 released this share of a whole cycle's measured heat, which includes the film's condensation: 72% for Al₂O₃. RPBE has no dispersion term, so can put a state that dispersion binds, as it does a large adsorbed molecule, far too high. The methods' agreement is therefore also counted without it. A value “on a cluster” is a hybrid's on the slab, corrected to the named method on a cluster that is cut from it, and so isn't independent of that hybrid's."}], "members": [{"member": "Si(100)-(2×1), with one H on each dimer atom", "note": "Its own record lists a doubt.", "r²SCAN+rVV10": -0.64, "HSE06-D3(BJ)": -0.85, "rev-vdW-DF2": -0.64, "RPBE": 0.51, "ωB97M-V on a cluster": -0.81}, {"member": "hydroxylated monoclinic HfO₂(-111), with 2.3 terminal OH and 2.3 bridging OH per nm²", "note": "Its own record lists a doubt. Its largest rise ends at a product far above its lowest.", "r²SCAN+rVV10": -2.2, "HSE06-D3(BJ)": -2.46, "rev-vdW-DF2": -1.66, "RPBE": 1.0, "ωB97M-V": -2.44}, {"member": "hydroxylated α-Al₂O₃(0001), with 15.3 bridging OH per nm²", "note": "Its own record lists a doubt. Its path starts with a bond already parted, so its barrier may be only a later part's. Its largest rise ends at a product far above its lowest.", "r²SCAN+rVV10": -1.21, "HSE06-D3(BJ)": -1.44, "rev-vdW-DF2": -0.97, "RPBE": 1.88, "ωB97M-V": -1.52}, {"member": "β-Si₃N₄(0001) with 6.0 NH₂ and 6.0 NH per nm²", "note": "Its own record lists a doubt.", "r²SCAN+rVV10": -0.94, "HSE06-D3(BJ)": -1.04, "rev-vdW-DF2": -0.81, "RPBE": 0.32, "ωB97M-V on a cluster": -1.03}], "agreement": {"margin": 0.03, "all methods but RPBE and ωB97M-V on a cluster": {"on_each_member's_sign": {"agree": 4, "disagree": 0}, "on_each_pair's_order": {"agree": 6, "disagree": 0}}, "all methods": {"on_each_member's_sign": {"agree": 0, "disagree": 4}, "on_each_pair's_order": {"agree": 2, "disagree": 4}}, "HSE06-D3(BJ) against r²SCAN+rVV10": {"on_each_member's_sign": {"agree": 4, "disagree": 0}, "on_each_pair's_order": {"agree": 6, "disagree": 0}, "mean_difference": -0.2, "mean_absolute_difference_as_percent_of_the_mean_size": 16.0, "mean_absolute_difference_in_changes_between_members_as_percent_of_their_mean_size": 10.1}, "rev-vdW-DF2 against r²SCAN+rVV10": {"on_each_member's_sign": {"agree": 4, "disagree": 0}, "on_each_pair's_order": {"agree": 6, "disagree": 0}, "mean_difference": 0.228, "mean_absolute_difference_as_percent_of_the_mean_size": 18.2, "mean_absolute_difference_in_changes_between_members_as_percent_of_their_mean_size": 34.9}, "ωB97M-V against r²SCAN+rVV10": {"on_each_member's_sign": {"agree": 2, "disagree": 0}, "on_each_pair's_order": {"agree": 1, "disagree": 0}, "mean_difference": -0.275, "mean_absolute_difference_as_percent_of_the_mean_size": 16.1, "mean_absolute_difference_in_changes_between_members_as_percent_of_their_mean_size": 7.1}, "RPBE against r²SCAN+rVV10": {"on_each_member's_sign": {"agree": 0, "disagree": 4}, "on_each_pair's_order": {"agree": 2, "disagree": 4}, "mean_difference": 2.17, "mean_absolute_difference_as_percent_of_the_mean_size": 174.3, "mean_absolute_difference_in_changes_between_members_as_percent_of_their_mean_size": 161.2}, "ωB97M-V on a cluster against r²SCAN+rVV10": {"on_each_member's_sign": {"agree": 2, "disagree": 0}, "on_each_pair's_order": {"agree": 1, "disagree": 0}, "mean_difference": -0.13, "mean_absolute_difference_as_percent_of_the_mean_size": 16.5, "mean_absolute_difference_in_changes_between_members_as_percent_of_their_mean_size": 26.7}}}, {"quantity": "the reaction energy, in eV", "methods_and_checks": [{"for": ["Si(100)-(2×1), with one H on each dimer atom"], "about": "Plane-wave PAW DFT on slabs in the DFT code, with no zero-point terms. A learned potential proposed the structures, r²SCAN+rVV10 converged them, and any other method is a single point on those. This sort of step hasn't been checked against measurements. Where 17 of our saddles' energies from the gas were set against experiments, mostly for small molecules on silicon and metals, r²SCAN+rVV10 was off by 0.38 eV on average (70% of their mean size), and too low in 16. On the same structures the error was 0.30 eV (55%) in rev-vdW-DF2, 0.28 eV (51%) in RPBE. RPBE has no dispersion term, so can put a state that dispersion binds, as it does a large adsorbed molecule, far too high. The methods' agreement is therefore also counted without it. A value “on a cluster” is a hybrid's on the slab, corrected to the named method on a cluster that is cut from it, and so isn't independent of that hybrid's."}, {"for": ["hydroxylated monoclinic HfO₂(-111), with 2.3 terminal OH and 2.3 bridging OH per nm²", "hydroxylated α-Al₂O₃(0001), with 15.3 bridging OH per nm²"], "about": "Plane-wave PAW DFT on slabs in the DFT code, with no zero-point terms. A learned potential proposed the structures, r²SCAN+rVV10 converged them, and any other method is a single point on those. This sort of step missed our check against measurements. Against 4 measured apparent activation energies, of silanes with silica's OH and of water with Al–CH₃, with zero-point terms added, r²SCAN+rVV10 was off by 0.27 eV on average (31% of their mean size), and too low in 2. On the same structures the error was 0.26 eV (30%) in HSE06-D3(BJ), 0.28 eV (33%) in rev-vdW-DF2, 0.48 eV (56%) in RPBE. Of 5 differences over 0.3 eV between those cases, r²SCAN+rVV10 had the right sign in 3, and was off by 0.45 eV (55%) on average. One reference was measured in supercritical CO₂, and one is our slope through two measured rates. No barrier of a metal precursor, or on a nitride, was checked. As a rough test of energies, one molecule's ligand exchanges in r²SCAN+rVV10 released this share of a whole cycle's measured heat, which includes the film's condensation: 72% for Al₂O₃. RPBE has no dispersion term, so can put a state that dispersion binds, as it does a large adsorbed molecule, far too high. The methods' agreement is therefore also counted without it."}, {"for": ["β-Si₃N₄(0001) with 6.0 NH₂ and 6.0 NH per nm²"], "about": "Plane-wave PAW DFT on slabs in the DFT code, with no zero-point terms. A learned potential proposed the structures, r²SCAN+rVV10 converged them, and any other method is a single point on those. This sort of step missed our check against measurements. Against 4 measured apparent activation energies, of silanes with silica's OH and of water with Al–CH₃, with zero-point terms added, r²SCAN+rVV10 was off by 0.27 eV on average (31% of their mean size), and too low in 2. On the same structures the error was 0.26 eV (30%) in HSE06-D3(BJ), 0.28 eV (33%) in rev-vdW-DF2, 0.48 eV (56%) in RPBE. Of 5 differences over 0.3 eV between those cases, r²SCAN+rVV10 had the right sign in 3, and was off by 0.45 eV (55%) on average. One reference was measured in supercritical CO₂, and one is our slope through two measured rates. No barrier of a metal precursor, or on a nitride, was checked. As a rough test of energies, one molecule's ligand exchanges in r²SCAN+rVV10 released this share of a whole cycle's measured heat, which includes the film's condensation: 72% for Al₂O₃. RPBE has no dispersion term, so can put a state that dispersion binds, as it does a large adsorbed molecule, far too high. The methods' agreement is therefore also counted without it. A value “on a cluster” is a hybrid's on the slab, corrected to the named method on a cluster that is cut from it, and so isn't independent of that hybrid's."}], "members": [{"member": "Si(100)-(2×1), with one H on each dimer atom", "note": "Its own record lists a doubt.", "r²SCAN+rVV10": -0.17, "HSE06-D3(BJ)": -0.57, "rev-vdW-DF2": -0.26, "RPBE": 0.72}, {"member": "hydroxylated monoclinic HfO₂(-111), with 2.3 terminal OH and 2.3 bridging OH per nm²", "note": "Its own record lists a doubt. Its largest rise ends at a product far above its lowest.", "r²SCAN+rVV10": -1.08, "HSE06-D3(BJ)": -1.4, "rev-vdW-DF2": -0.79, "RPBE": 0.63, "ωB97M-V": -1.27}, {"member": "hydroxylated α-Al₂O₃(0001), with 15.3 bridging OH per nm²", "note": "Its own record lists a doubt. Its path starts with a bond already parted, so its barrier may be only a later part's. Its largest rise ends at a product far above its lowest.", "r²SCAN+rVV10": 0.45, "HSE06-D3(BJ)": 0.04, "rev-vdW-DF2": 0.48, "RPBE": 1.78, "ωB97M-V": 0.19}, {"member": "β-Si₃N₄(0001) with 6.0 NH₂ and 6.0 NH per nm²", "note": "Its own record lists a doubt. In rev-vdW-DF2 and RPBE another of its products lies lower.", "r²SCAN+rVV10": 0.91, "HSE06-D3(BJ)": 0.74, "rev-vdW-DF2": 0.96, "RPBE": 1.93}], "agreement": {"margin": 0.03, "all methods but RPBE": {"on_each_member's_sign": {"agree": 4, "disagree": 0}, "on_each_pair's_order": {"agree": 6, "disagree": 0}}, "all methods": {"on_each_member's_sign": {"agree": 2, "disagree": 2}, "on_each_pair's_order": {"agree": 6, "disagree": 0}}, "HSE06-D3(BJ) against r²SCAN+rVV10": {"on_each_member's_sign": {"agree": 4, "disagree": 0}, "on_each_pair's_order": {"agree": 6, "disagree": 0}, "mean_difference": -0.325, "mean_absolute_difference_as_percent_of_the_mean_size": 49.8, "mean_absolute_difference_in_changes_between_members_as_percent_of_their_mean_size": 12.1}, "rev-vdW-DF2 against r²SCAN+rVV10": {"on_each_member's_sign": {"agree": 4, "disagree": 0}, "on_each_pair's_order": {"agree": 6, "disagree": 0}, "mean_difference": 0.07, "mean_absolute_difference_as_percent_of_the_mean_size": 17.6, "mean_absolute_difference_in_changes_between_members_as_percent_of_their_mean_size": 17.6}, "ωB97M-V against r²SCAN+rVV10": {"on_each_member's_sign": {"agree": 2, "disagree": 0}, "on_each_pair's_order": {"agree": 1, "disagree": 0}, "mean_difference": -0.225, "mean_absolute_difference_as_percent_of_the_mean_size": 29.4, "mean_absolute_difference_in_changes_between_members_as_percent_of_their_mean_size": 4.6}, "RPBE against r²SCAN+rVV10": {"on_each_member's_sign": {"agree": 2, "disagree": 2}, "on_each_pair's_order": {"agree": 6, "disagree": 0}, "mean_difference": 1.24, "mean_absolute_difference_as_percent_of_the_mean_size": 189.7, "mean_absolute_difference_in_changes_between_members_as_percent_of_their_mean_size": 42.0}}}]}